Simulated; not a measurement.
{"step": "CH2CH* → CH2* + CH*", "face": "θ-CuAl₂(101)", "about": "Part of a network of reactions for the thermal atomic layer deposition of CuAl2 on itself. The slab was cut from the crystal at rev-vdW-DF2's lattice (a = 6.044, c = 4.870 Å), and is 6.3 Å thick, with its lowest 42% of atoms held and Al and Cu outermost. In rev-vdW-DF2 its surface energy is 20% above that of the lowest face that was tried, (001), at chemical potentials midway between those of the film's equilibria with its two neighbouring solids. In rev-vdW-DF2's tests of this slab with Cl, CO and an adatom, a finer k-mesh than the energies' moved an energy of adsorption by up to 0.03 eV (2.5%), a wider cell (where the site was the same) by 0.01 eV (1.1%), and more held layers by 0.11 eV (10.4%), where the percentages are of those energies' mean size. By rev-vdW-DF2's static energies this ending would take up more Al even at the film's Al-poor limit, so a lone fragment here binds to a face that would probably be partly covered. The film is taken to be this form of the crystal, though it may grow in another, or be amorphous.", "method": "Plane-wave PAW DFT in our DFT code. rev-vdW-DF2 made the structures and vibrations, from starts that learned potentials proposed, and r²SCAN+rVV10, optB88-vdW and RPBE are single points on those structures. optB88-vdW is close kin to rev-vdW-DF2, so their agreement shows little, and RPBE has no dispersion, so it binds large fragments too weakly. A star marks what is adsorbed. Each fragment is alone in its cell on a clean face, where a film that grows is crowded and rough. Energies are electronic, with no zero-point energy unless they say so. The slab is Al48Cu24, with its lowest 30 atoms held, in a cell of 1.41 nm² by 22.5 Å, with a dipole correction. Its k-mesh is 2×2 shifted for structures and 3×3 shifted for energies, which are extrapolated from a Gaussian smearing of 0.2 eV. Each energy had a search for lower electronic states. rev-vdW-DF2's also tested for a magnet, and the other methods have spin only where it found one. Wavenumbers are with the slab held still, so by the reduced mass the stretch of a bond to one of its atoms is too low, by up to about half where that atom is much the lighter. Reactants and products are each at their lowest found, and apart, from runs that aren't among those timed here. Atoms count as bonded within 1.22 times the sum of their covalent radii plus 0.1 Å, and hollows of different stacking aren't told apart.", "search": "The learned potential PET-MAD began 18 scans and 40 guesses with the bonds half made, and refined the lowest, which it also tried at 24 other places. Another learned potential climbed from 32 copies of the lowest tops. DFT tried 4 of the lowest paths, and a lower one may exist. Moves between sites and conformers are taken to be faster than the step. One calculator jumped between all these structures, which is the likely cause of any warning on its trajectory's energy.", "known_errors": ["Against 15 barriers of small molecules on Ru, Rh, Ir and NiAl, derived from measurements (three are those of functionals that match molecular beams, one of them RPBE), the mean absolute error was 0.41 eV (46% of the mean size) in rev-vdW-DF2, 0.50 (55%) in r²SCAN+rVV10, 0.35 (39%) in optB88-vdW and 0.16 (18%) in RPBE. On average rev-vdW-DF2 put the 7 from the gas 0.56 eV (77%) too low, the 5 splittings on the surface 0.29 eV (31%) too low and the 3 recombinations 0.28 eV (22%) too high. In rev-vdW-DF2, 29 differences between them of over 0.2 eV (0.87 on average) were 58% off, and 86% had the right sign. So rev-vdW-DF2 missed our pass mark (0.2 eV and 25%, with differences under 50% off and 85% right in sign). RPBE met it. Trends between faces are barely tested. No measured case had a halogen, a precursor or a large ligand, or was on Mo or a silicide.", "A random 162 steps were searched again on PET-MAD alone, about three times as hard and from another seed. In rev-vdW-DF2 its top was over 0.1 eV lower (about 14% of a typical barrier) in 24, and that much higher in 11. Only 10 of the lower ones were converged saddles that lead to the products, and those were at most 0.5 eV lower.", "As a test of the program alone, VASP made r²SCAN+rVV10 single points on the same structures for 1099 steps of smaller fragments without spin. Its barriers differed from our DFT code's by a mean 0.004 eV (0.6% of their mean size), and by at most 0.03."], "outcome": "The top is a saddle that was converged on DFT's forces, with a negative curvature along its mode. DFT relaxations from its two sides gave the structures before and after it. Those could stop at 0.05 eV/Å, so either may be a shelf and no true minimum.", "top_above_the_reactants_eV": {"rev-vdW-DF2": 1.37, "r²SCAN+rVV10": 1.37, "optB88-vdW": 1.36, "RPBE": 1.46, "range": "0.10 eV, 7% of their mean size (0.01 eV without RPBE)"}, "reaction_energy_eV": {"rev-vdW-DF2": 0.68, "r²SCAN+rVV10": 0.68, "optB88-vdW": 0.64, "RPBE": 0.88, "range": "0.24 eV, 33% of their mean size (0.04 eV without RPBE)", "signs": "agree"}, "rates": {"about": "By transition-state theory, at kT/h over the highest in free energy of the top and the two sides, with no tunnelling, diffusion or count of equivalent paths. Where two fragments meet, a constant is per site, and is to be multiplied by both coverages. The adsorbate's atoms vibrate harmonically on a rigid slab, with imaginary modes and those under 50 cm⁻¹ raised to that, which understates the entropy of what is loosely bound.", "°C": [200, 300, 400], "forward": {"rev-vdW-DF2_zero_point_change_to_the_top_eV": -0.11, "rev-vdW-DF2_prefactor_over_the_top_at_300_°C_per_s": "2.3e+12", "log10_rate_constant_per_s": {"rev-vdW-DF2": [-1.1, 1.3, 3.0], "r²SCAN+rVV10": [-1.1, 1.3, 3.0], "optB88-vdW": [-1.1, 1.3, 3.0], "RPBE": [-2.1, 0.5, 2.3], "range": [1.0, 0.8, 0.7], "range_without_RPBE": [0.0, 0.0, 0.0]}}, "backward": {"rev-vdW-DF2_zero_point_change_to_the_top_eV": 0.02, "rev-vdW-DF2_prefactor_over_the_top_at_300_°C_per_s": "5.4e+12", "log10_rate_constant_per_s": {"rev-vdW-DF2": [5.2, 6.5, 7.5], "r²SCAN+rVV10": [5.3, 6.6, 7.5], "optB88-vdW": [4.8, 6.2, 7.2], "RPBE": [6.3, 7.5, 8.3], "range": [1.5, 1.3, 1.1], "range_without_RPBE": [0.5, 0.4, 0.3]}}}, "in_rev-vdW-DF2": {"apart": {"CH2CH*": "C to 1 Al and 1 Cu; C to 1 Cu", "CH2*": "C to 2 Al and 1 Cu", "CH*": "C to 3 Al and 1 Cu"}, "along_the_path": {"before": {"eV_against_the_top_on_the_structures_mesh": -0.81, "parting_C1–C3_Å": 1.47, "bonded": "C to 1 Al and 1 Cu (×2)"}, "top": {"eV_against_the_top_on_the_structures_mesh": 0.0, "parting_C1–C3_Å": 2.31, "bonded": "C to 2 Al and 1 Cu; C to 1 Al and 1 Cu"}, "after": {"eV_against_the_top_on_the_structures_mesh": -0.1, "parting_C1–C3_Å": 2.93, "bonded": "C to 2 Al and 1 Cu; C to 1 Al and 1 Cu"}}, "at_the_top": {"bonds_to_the_slab_Å": {"C1–Cu(s)": [1.99], "C1–Al(s)": [2.0, 2.03], "C3–Al(s)": [2.0], "C3–Cu(s)": [2.03]}, "own_bonds_Å": {"C1–H2": 1.1, "C3–H4": 1.1, "C3–H5": 1.1}, "bader_charge_e": -2.1, "bader_charges_e": {"C1": -1.42, "H2": 0.05, "C3": -0.81, "H4": 0.03, "H5": 0.04}, "work_function_eV": {"clean": 4.6, "with_it": 4.44}, "d_band_centre_of_the_bonded_atoms_when_clean_eV": -3.3, "largest_move_of_a_slab_atom_Å": 0.24, "wavenumbers_cm-1": "144i 225 337 458 471 494 563 715 753 817 864 1326 2971 3020 3044", "structure_Å": "C1 0.00 0.00 0.78; H2 0.22 0.04 1.85; C3 -1.97 1.06 1.36; H4 -1.23 1.75 1.78; H5 -2.46 0.50 2.17; Al(s) 0.56 1.41 -0.53; Cu(s) -1.71 -0.18 -0.22; Al(s) 0.23 -1.84 -0.05; Al(s) -2.99 2.05 -0.04"}}, "run_times": ["a search for a fragment's poses with the learned potential PET-MAD (77 atoms): 293 s on 16 vCPUs (Intel Xeon).", "a search for a step's saddles with the learned potential PET-MAD (77 atoms): 997 s on 16 vCPUs (AMD EPYC).", "rev-vdW-DF2 search for a saddle and its ends in our DFT code, with the learned potential PET-MAD choosing the steps, 2 runs (77 atoms): 608 to 726 s each on 16 vCPUs (AMD EPYC, Intel Xeon).", "rev-vdW-DF2 relaxation of a slab in our DFT code (72 atoms): 53 s on 16 vCPUs (Intel Xeon).", "rev-vdW-DF2 single point on a slab in our DFT code, with a search for lower electronic states, 3 runs (72 to 77 atoms): 18 to 460 s each on 16 vCPUs (AMD EPYC, Intel Xeon).", "r²SCAN+rVV10 single point on a slab in our DFT code, with a search for lower electronic states, 2 runs (72 to 77 atoms): 114 to 152 s each on 16 vCPUs (AMD EPYC, Intel Xeon).", "optB88-vdW single point on a slab in our DFT code, with a search for lower electronic states, 2 runs (72 to 77 atoms): 28 to 85 s each on 16 vCPUs (AMD EPYC, Intel Xeon).", "RPBE single point on a slab in our DFT code, with a search for lower electronic states, 2 runs (72 to 77 atoms): 21 to 40 s each on 16 vCPUs (AMD EPYC).", "searches for saddles and their ends with a learned potential, and not DFT (77 atoms): 13 s on one shared H100.", "rev-vdW-DF2 force constants of an adsorbate by finite differences in our DFT code (77 atoms): 701 s on 16 vCPUs (Intel Xeon)."]}